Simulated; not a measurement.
{"formula": "Mg8Ag6Al", "space_group": "R-3", "property": "electric field gradients and quadrupole couplings", "method": {"name": "r²SCAN", "program": "dft", "known_error": "In our tests on 74 crystals, 83 quadrupole couplings of various elements lay typically 10% from the measured ones, and within 25% four times in five, though small ones can be far off."}, "notes": ["The gradients are for atoms at rest. Vzz is the tensor's principal value of largest size. A coupling is the size of eQVzz/h, for the isotope's tabulated quadrupole moment Q (Stone, IAEA, INDC(NDS)-0833, 2021). A site's number counts its element's sites in the structure's order."], "caution": "Some of these results are doubtful; see the notes after them.", "values": {"sites": {"Mg1": {"Vzz_1e21_V_per_m2": 2.13, "asymmetry": 0.0, "isotope": "25Mg", "quadrupole_coupling_size_MHz": 10.2, "highest_NQR_line_MHz": 3.07}, "Mg2": {"Vzz_1e21_V_per_m2": -1.24, "asymmetry": 0.14, "isotope": "25Mg", "quadrupole_coupling_size_MHz": 5.97, "highest_NQR_line_MHz": 1.78}, "Ag": {"Vzz_1e21_V_per_m2": -3.06, "asymmetry": 0.29}, "Al": {"Vzz_1e21_V_per_m2": 3.28, "asymmetry": 0.0, "Vzz_axis": "along c", "isotope": "27Al", "quadrupole_coupling_size_MHz": 11.6, "highest_NQR_line_MHz": 3.49}}}, "structure": {"cell": {"a": 7.876, "c": 17.038}, "sites": [["Mg", "6c", 0, 0, 0.3337], ["Mg", "18f", 0.0007, 0.3372, 0.8825], ["Ag", "18f", 0.0002, 0.6748, 0.9513], ["Al", "3a", 0, 0, 0]], "relaxed_in": "r²SCAN", "starting_structure": "a calculated one from the Alexandria database"}, "ground_state": {"method": "r²SCAN", "program": "dft", "energy_above_hull_meV_per_atom": 76, "magnetic_order": "none"}, "notes_on_the_results": {"notes": ["By Löwdin's projections, Al's p orbital along the axis of Vzz holds 0.92 electrons, and the two across it 1.11 each on average. These counts move charge from anions to cations, so they compare only between sites with like neighbours, and to about 0.03 electron. In our tests an imbalance of under 0.2 electron followed the gradient poorly.", "At Mg1, Mg2 and Ag, a coarser mesh of k-points may change the gradient by up to a quarter, or by 0.04 × 10²¹ V/m² where it is small."]}, "run_times": {"this_property": ["r²SCAN single point with electric field gradients, 2 runs (15 atoms): 8 s (324 k-points) and 13 s (640 k-points) on 16 vCPUs (AMD EPYC).", "r²SCAN single point (15 atoms, 324 k-points): 17 s on 16 vCPUs (Intel Xeon).", "Together these used 10 vCPU-minutes."]}}